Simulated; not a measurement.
{"formula": "Tb2S3", "space_group": "Pnma", "property": "point defect", "of": {"defect": "O on S's site", "site": ["S", "4c", 0.2724, 0.25, 0.1961]}, "method": {"name": "DD-RSH-CAM supercell at one k-point, with the atoms held where r²SCAN left them after a search in PBEsol, and corrected for its size", "program": "VASP 6.6.1, with our DFT code for the band gap and the permittivities, and pydefect 0.10.1 for the correction"}, "notes": ["VASP then ran DD-RSH-CAM on two of the defect's structures and on the perfect cell, with the atoms held. Those are the states that were stable in r²SCAN or might become so, and the hybrid hasn't tested any other charge. The valence-band top is the perfect cell's highest level, moved by r²SCAN's step from its k-point to the true top, and the gap of 1.5 eV is DD-RSH-CAM's by our DFT code. The 4f electrons of Tb are held in the core, so any band edge, level or trapping that they would bring is left out. DD-RSH-CAM's share of exact exchange falls from 100% at short range to 14% at long range, which is the inverse of the crystal's electronic permittivity, and is half way between at 0.4 Å.", "An electron that might trap itself beside it wasn't sought. Only the nearest neighbours are listed, so longer bonds may be left out.", "The remaining notes are on the crystal's structure and ground state.", "Tb is calculated as trivalent, with its 4f electrons held in the core, so their moment and levels are left out. Its PAW file is pslibrary's, regenerated with an added f projector that was set by agreement with VASP."], "caution": "Some of these results are doubtful; see the notes after them.", "values": {"host_band_gap_eV": 1.49, "stable_charges": null, "transition_levels": [{"charges": "+2/0", "above_valence_band_eV": null, "below_conduction_band_eV": null}]}, "structure": {"cell": {"a": 10.676, "b": 3.886, "c": 10.503}, "sites": [["Tb", "4c", 0.01, 0.25, 0.1866], ["Tb", "4c", 0.1919, 0.25, 0.504], ["S", "4c", 0.1193, 0.25, 0.9444], ["S", "4c", 0.2724, 0.25, 0.1961], ["S", "4c", 0.454, 0.25, 0.8731]], "relaxed_in": "r²SCAN", "starting_structure": "a calculated one from the Materials Project"}, "ground_state": {"method": "r²SCAN", "program": "our DFT code", "energy_above_hull_meV_per_atom": 0, "magnetic_order_without_4f_moments": "none"}, "notes_on_the_results": {"notes": ["Charges from +2 to −2 were calculated, in a supercell of 60 atoms whose images lie 10.5 Å apart. There, at one mean-value k-point, away from Γ, VASP relaxed 19 defect structures with PBEsol, and then, with r²SCAN, the best at each charge that the defect held. A relaxation stops, often at its first step in the second functional, once it is predicted to gain under 4 meV more in the first or 8 meV in the second, and that gain is counted. One that runs out of steps may have up to 50 meV left. The size correction (after Kumagai and Oba) uses a static permittivity of 16.9 to 18.4 by axis. Of three sites it is on the one that is lowest at a charge of 0, by 0.01 and 0.42 eV in PBEsol. Its other charges were started only there, and on another site its levels may differ.", "As the Fermi level rises through the gap, the defect's charge seems to go from +2 to 0. (+2/0) isn't settled: at a charge of +1, its electron might trap itself in so polar a crystal, and no distortion that would trap it was calculated. Whatever that state's energy, the charges +2 and 0 cross 0.18 eV above the valence-band top and 1.31 eV below the conduction-band bottom. The charge of 0 may not be stable at all, since the state at a charge of +1 may lie lower. No negative state was found to be stable in the gap.", "Counting from the valence-band top, the study from r²SCAN's energies, in HSE06's gap of 1.3 eV, has no level in the gap.", "At a charge of 0, it has 3 Tb at 2.22 Å and 1 S at 3.03 Å, where S had 5 Tb at 2.80 to 3.35 Å and 1 S at 3.11 Å (of which 2 Tb are now 3.81 to 4.19 Å away), and lies 0.8 Å off the site. At a charge of +2, it has 1 S at 1.75 Å and 3 Tb at 2.32 to 2.63 Å, where S had 5 Tb at 2.80 to 3.35 Å and 1 S at 3.11 Å (of which 2 Tb are now 4.28 to 4.51 Å away), and lies 1.4 Å off the site.", "At a charge of +2, DD-RSH-CAM leaves a force of 1.2 eV/Å, net of any in the perfect cell, on an atom, so that state might gain up to some tenths of an eV by relaxing.", "The remaining notes are on the crystal's structure and ground state.", "At its size, the gap in r²SCAN is typically 20 to 40% too narrow, by our tests, and can be under half the real one."], "on_the_method": {"known_error": "This sort of defect wasn't checked systematically, but donors' levels deeper than 0.1 eV were 0.4 eV from measured ones on average, and anion vacancies' 0.2 eV."}}, "run_times": {"this_property": ["Our DFT code, r²SCAN DFPT permittivity and Born charges with their ground state (20 atoms, 72 k-points, 432-point k-mesh for the field's response in a reduced basis): 5.8 min on 16 vCPUs (AMD EPYC).", "Our DFT code, RPA@r²SCAN dielectric matrix at one q-point with its ground state (20 atoms, 2 k-points, 1,818 empty bands, 150 eV screening cutoff): 2.0 min on 16 vCPUs (Intel Xeon).", "Our DFT code, DD-RSH-CAM single point (20 atoms, 32 k-points): 2.7 min on 32 vCPUs (Intel Xeon).", "Our DFT code, r²SCAN single point (20 atoms, 24 k-points): 10 s on 4 vCPUs (AMD EPYC).", "Our DFT code, HSE06 single point (20 atoms, 32 k-points): 84 s on 32 vCPUs (AMD EPYC).", "Our DFT code, r²SCAN single point with band energies (20 atoms, 48 k-points, bands at 4 k-points): 20 s on 4 vCPUs (AMD EPYC).", "Our DFT code, r²SCAN DFPT Γ-point phonons, permittivity and Born charges with their ground state (20 atoms, 72 k-points, 432-point k-mesh for the field's response in a reduced basis): 13 min on 16 vCPUs (AMD EPYC).", "pydefect, finite-size charge corrections, 15 runs: 2 to 4 s each on 4 vCPUs, summing to 44 s.", "Its runs, timed or not, include those on the perfect crystal, and the semilocal search for the defect's structures."]}}